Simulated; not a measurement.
{"title": "The resistivity that dilute O adds to Al3Zr (L12)", "method": "Plane-wave PAW DFT in our DFT code, at 570 eV with a Fermi–Dirac smearing of 0.1 eV. In a small cell of 64 sites, r²SCAN relaxed each defect from one or more shaken starts with no symmetry, and the lowest end was searched for lower electronic and magnetic states in each functional but LAK, which is run without spin, and only where r²SCAN finds no moment. A moment that gains under 0.01 eV is dropped. That form, and up to two within 0.2 eV of it, were then relaxed with their symmetry held in a large cell of 216 sites at the crystal's own lattice, which chose between them. The resistivity is that of a lone defect in the infinite metal, to all orders in the large cell's self-consistent potential (on 3×3×3 k-points), and is averaged over its equivalent sites and orientations. One at.% is one defect for each 100 of the crystal's atoms. PBEsol, RPBE and LAK take the same structure, scaled to their own volume of the crystal. It's the cold, dilute limit, with no phonons, clusters or Kondo effect, and with no spin–orbit coupling unless that is named.", "our tests": "In our r²SCAN tests on about ten symmetric defects in six good metals, a denser mesh or a smearing of 0.04 eV changed the resistivity by at most 2%, and a cell of half the size by at most 4% (or 5% for one very weak scatterer). On 28 impurities' places, about twice as many fresh starts of the same kinds found nothing lower by more than about 0.01 eV, but other kinds of start often did. The functionals' spread is no bound on the error. Every guest between the sites also had a separate search, which began with it in a host atom's place. That found a lower form for about one in twelve, all in compounds, and their records give that form or tell of it. About half of all the guests between the sites also had a wider search in VASP, which led to a form lower than ours for about 4% of them, so some of the rest probably have one too. Where H, B, C, N, O, F, P, S, Cl or Ar stands for a host atom, it was also searched from farther off that site. That found a lower form or pair at about one site in five, as their records say. Other guests had that search only in a few roomy hosts. About 600 of the searched sites also had a wider search in VASP, which led to a still lower form or pair at about 4% of them, so some of the rest probably have one too.", "lab check": "This method passed its lab check on elemental metals. The main method differed from the measured residual resistivities of 67 solutes and vacancies, in 12 elemental metals, by 30% on average, where our limit for passing is 35%. The 6 vacancies were off by a factor of 1.6 on average (5 too high), and the 12 solutes in cobalt by a factor of 1.6 on average (11 too low). The worst was a magnetic solute, too low by a factor of 4.9 in r²SCAN, but within a quarter in three other functionals. The main method differed from 6 less certain values, among them Ru's only two, by a factor of 2.3 on average. We found no measurement for Rh, Ir or a compound.", "host": {"formula": "Al3Zr", "structure": "L12", "space group": "Pm-3m (221)", "a, b and c in r²SCAN, Å": [4.087, 4.087, 4.087]}, "defects": [{"defect": "O between the sites", "the added resistivity in the dilute limit, in µΩ·cm per at.%, as a mean over directions": {"r²SCAN": 10.6, "PBEsol": 10.3, "RPBE": 10.3, "LAK": 10.6}, "the methods' range, as % of their mean": 3, "that resistivity from the small cell, in r²SCAN": {"relaxed": 10.4}, "the relaxed defect, in r²SCAN": {"nearest atoms' distances from it, Å (and those of their sites in the perfect crystal)": ["3 Al at 1.82 (1.69)", "1 Zr at 2.26 (2.09)"], "largest move of a host atom, Å": 0.17, "swelling of the crystal at a fixed number of sites, Å³, from the stress": 11.4, "Bader charge, e": -1.87, "host atoms' median Bader charges, e": {"Zr": 0.79, "Al": -0.26}}, "search": {"starts": 7, "of which ended in this form": 5, "next lowest ends, in r²SCAN": [{"eV higher, in the small cell": 0.52, "nearest atoms": {"Al": 2}, "shortest distance, Å": 1.75}]}}, {"defect": "O bound to a vacancy on the Zr site", "the added resistivity in the dilute limit, in µΩ·cm per at.%, as a mean over directions": {"r²SCAN": 18.4, "PBEsol": 17.9, "RPBE": 17.8, "LAK": 18.3}, "the methods' range, as % of their mean": 3, "that resistivity from the small cell, in r²SCAN": {"relaxed": 18.3, "with the host's atoms left on their sites": 17.3}, "the relaxed defect, in r²SCAN": {"nearest atoms' distances from it, Å (and those of their sites in the perfect crystal)": ["3 Al at 1.78 (1.73)"], "largest move of a host atom, Å": 0.13, "distance from the site's middle, Å": 1.91, "swelling of the crystal at a fixed number of sites, Å³, from the stress": 2.1, "Bader charge, e": -1.85, "host atoms' median Bader charges, e": {"Zr": 0.79, "Al": -0.27}}, "search": {"starts": 6, "of which ended in this form": 2, "next lowest ends, in r²SCAN": [{"eV higher, in the small cell": 0.7, "nearest atoms": {"Al": 3}, "shortest distance, Å": 1.83}, {"eV higher, in the small cell": 1.73, "nearest atoms": {"Al": 4}, "shortest distance, Å": 1.85}]}}, {"defect": "O beside a vacancy on the Al site", "the added resistivity in the dilute limit, in µΩ·cm per at.%, as a mean over directions": {"r²SCAN": 15.2, "PBEsol": 14.7, "RPBE": 14.7, "LAK": 15.2}, "the methods' range, as % of their mean": 3, "that resistivity from the small cell, in r²SCAN": {"relaxed": 15.2, "with the host's atoms left on their sites": 14.8}, "the relaxed defect, in r²SCAN": {"nearest atoms' distances from it, Å (and those of their sites in the perfect crystal)": ["2 Al at 1.78 (1.75)", "1 Zr at 2.17 (2.09)"], "largest move of a host atom, Å": 0.1, "distance from the site's middle, Å": 1.59, "swelling of the crystal at a fixed number of sites, Å³, from the stress": 5.6, "Bader charge, e": -1.72, "host atoms' median Bader charges, e": {"Zr": 0.79, "Al": -0.27}}, "search": {"starts": 6, "of which ended in this form": 3, "next lowest ends, in r²SCAN": [{"eV higher, in the small cell": 0.49, "nearest atoms": {"Al": 1}, "shortest distance, Å": 1.76}, {"eV higher, in the small cell": 1.13, "nearest atoms": {"Al": 2, "Zr": 2}, "shortest distance, Å": 1.79}]}, "doubts": ["Some of these results are doubtful; see the notes after them."], "notes_on_the_results": {"doubts": ["In r²SCAN it lies 0.2 eV above two separate defects, O between the sites and a vacancy on the Al site, so it's probably only metastable against parting into those."]}}], "where it sits": {"about": "Each place's energy over the lowest one's, in eV, with any host atom that it replaces returned to the crystal. Vibrations are left out, and this doesn't say how much dissolves. The energies depend on the host's chemical potentials, and are given at the two outer bounds, where one of its own point defects costs nothing. A compound that forms a second phase first can stop an eV or more short of either. A functional is left out if those defects lack it, or if in it they would form by themselves. A place that is lowest at both bounds is lowest at any composition, and otherwise these don't settle it.", "at the bound that is rich in Al": {"between the sites": {"r²SCAN": 0.37, "PBEsol": 0.36, "RPBE": 0.4}, "bound to a vacancy on the Zr site": {"r²SCAN": 0.0, "PBEsol": 0.0, "RPBE": 0.0}, "beside a vacancy on the Al site": {"r²SCAN": 1.34, "PBEsol": 1.38, "RPBE": 1.15}}, "at the bound that is rich in Zr": {"between the sites": {"r²SCAN": 0.0, "PBEsol": 0.0, "RPBE": 0.0}, "bound to a vacancy on the Zr site": {"r²SCAN": 0.99, "PBEsol": 0.99, "RPBE": 0.7}, "beside a vacancy on the Al site": {"r²SCAN": 0.51, "PBEsol": 0.57, "RPBE": 0.38}}, "halfway between those": {"between the sites": {"r²SCAN": 0.0, "PBEsol": 0.0, "RPBE": 0.0}, "bound to a vacancy on the Zr site": {"r²SCAN": 0.31, "PBEsol": 0.32, "RPBE": 0.15}, "beside a vacancy on the Al site": {"r²SCAN": 0.74, "PBEsol": 0.79, "RPBE": 0.57}}}, "series": ["The resistivity of O between the sites in conductors for wiring", "The resistivity of foreign atoms between the sites of Al3Zr (L12)", "The resistivity of O in place of an atom in conductors for wiring", "The resistivity of foreign atoms on the Zr site of Al3Zr (L12)", "The resistivity of foreign atoms on the Al site of Al3Zr (L12)"], "structures, in r²SCAN": {"crystal": {"primitive vectors, Å": [[4.0868, 0.0, 0.0], [0.0, 4.0868, 0.0], [0.0, 0.0, 4.0868]], "atoms, Å": ["Zr 0 0 0", "Al 0 2.0434 2.0434", "Al 2.0434 0 2.0434", "Al 2.0434 2.0434 0"], "supercell, in primitive vectors": [[3, 0, 3], [0, 3, 3], [0, -3, 3]]}, "O between the sites": {"place in the crystal, Å": [1.207, 2.88, 2.88], "nearest atoms, from there": ["O 0 0 0", "Al 0.874 1.331 -0.874", "Al -1.331 -0.874 -0.874", "Al 0.874 -0.874 1.331", "Zr -1.303 1.303 1.303", "Al 0.82 -2.936 -0.82", "Al 0.82 -0.82 -2.936", "Al 2.936 -0.82 -0.82", "Zr -1.238 1.238 -2.969", "Zr -1.238 -2.969 1.238", "Zr 2.969 1.238 1.238", "Al -1.202 3.236 -0.844", "Al -1.202 -0.844 3.236", "Al 0.844 1.202 3.236", "Al 0.844 3.236 1.202", "Al -3.236 -0.844 1.202", "Al -3.236 1.202 -0.844", "Zr -1.205 -2.884 -2.884", "Zr 2.884 1.205 -2.884", "Zr 2.884 -2.884 1.205", "Al 0.836 3.258 -2.905", "Al 0.836 -2.905 3.258", "Al 2.905 3.258 -0.836", "Al 2.905 -0.836 3.258", "Al -3.258 -2.905 -0.836", "Al -3.258 -0.836 -2.905"]}, "O bound to a vacancy on the Zr site": {"place in the crystal, Å": [0.0, 0.0, 0.0], "nearest atoms, from there": ["O 1.1 1.1 1.1", "Al 0.004 -1.978 -1.978", "Al -1.978 -1.978 0.004", "Al -1.978 0.004 -1.978", "Al -0.003 2.013 -1.992", "Al 2.013 -0.003 -1.992", "Al -0.003 -1.992 2.013", "Al 2.013 -1.992 -0.003", "Al -1.992 -0.003 2.013", "Al -1.992 2.013 -0.003", "Al -0.122 2.014 2.014", "Al 2.014 -0.122 2.014", "Al 2.014 2.014 -0.122", "Zr 0.002 0.002 -4.091", "Zr 0.002 -4.091 0.002", "Zr -4.091 0.002 0.002", "Zr -0.034 4.181 -0.034", "Zr -0.034 -0.034 4.181", "Zr 4.181 -0.034 -0.034", "Al -4.075 -2.029 -2.029", "Al -2.029 -4.075 -2.029", "Al -2.029 -2.029 -4.075"]}, "O beside a vacancy on the Al site": {"place in the crystal, Å": [0.0, 2.043, 2.043], "nearest atoms, from there": ["O 1.116 0.797 0.797", "Al -1.998 -2.007 0.01", "Al -1.998 0.01 -2.007", "Al -2.028 -0.014 2.031", "Al -2.028 2.031 -0.014", "Al 2.012 -2.063 -0.003", "Al 2.012 -0.003 -2.063", "Al 2.044 2.082 -0.014", "Al 2.044 -0.014 2.082", "Zr 0.003 -2.064 -2.064", "Zr -0.075 2.078 2.078", "Zr -0.023 2.094 -2.127", "Zr -0.023 -2.127 2.094", "Al -0.002 4.054 -0.012", "Al -0.002 -0.012 4.054", "Al 0.002 -0.001 -4.069", "Al 0.002 -4.069 -0.001", "Al -4.111 0.001 0.001", "Al 4.152 0.01 0.01", "Al 2.044 2.028 4.062", "Al 2.044 4.062 2.028", "Zr -4.075 -2.038 -2.038", "Zr 4.076 2.038 -2.039", "Zr 4.076 -2.039 2.038", "Zr 4.082 -2.034 -2.034", "Al -2.039 -4.084 -2.038", "Al -2.039 -2.038 -4.084"]}}, "run_times": ["r²SCAN relaxation of the perfect crystal in our DFT code (4 atoms): 8 s on 8 vCPUs (AMD EPYC).", "r²SCAN relaxations from several starts, without symmetry, in our DFT code, 3 runs (64 to 65 atoms): 540 to 1,082 s each on 16 vCPUs (AMD EPYC, Intel Xeon 6975P-C).", "r²SCAN search for lower electronic states in our DFT code, 3 runs (64 to 65 atoms): 178 to 615 s each on 16 vCPUs (AMD EPYC, Intel Xeon, Intel Xeon Platinum 8488C).", "PBEsol stresses of the perfect crystal, for its volume, in our DFT code (4 atoms): 16 s on 8 vCPUs (AMD EPYC).", "PBEsol search for lower electronic states in our DFT code, 3 runs (64 to 65 atoms): 65 to 155 s each on 16 vCPUs (AMD EPYC, Intel Xeon 6975P-C).", "RPBE stresses of the perfect crystal, for its volume, in our DFT code (4 atoms): 15 s on 8 vCPUs (AMD EPYC).", "RPBE search for lower electronic states in our DFT code, 3 runs (64 to 65 atoms): 110 to 183 s each on 16 vCPUs (Intel Xeon 6975P-C, Intel Xeon Platinum 8488C).", "r²SCAN relaxation in our DFT code, 3 runs (216 to 217 atoms): 347 to 636 s each on 16 vCPUs (AMD EPYC, Intel Xeon, Intel Xeon 6975P-C).", "r²SCAN residual resistivity in our DFT code, 8 runs (64 to 217 atoms): 45 to 1,560 s each on 16 vCPUs (AMD EPYC, AMD EPYC 9755, Intel Xeon, Intel Xeon 6975P-C).", "PBEsol residual resistivity in our DFT code, 3 runs (216 to 217 atoms): 229 to 861 s each on 16 vCPUs (AMD EPYC, Intel Xeon, Intel Xeon Platinum 8488C).", "RPBE residual resistivity in our DFT code, 3 runs (216 to 217 atoms): 204 to 1,044 s each on 16 vCPUs (AMD EPYC, AMD EPYC 9R45, Intel Xeon).", "LAK stresses of the perfect crystal, for its volume, in our DFT code (4 atoms): 13 s on 8 vCPUs (AMD EPYC).", "LAK residual resistivity in our DFT code, 2 runs (216 to 217 atoms): 673 to 1,012 s each on 16 vCPUs (Intel Xeon).", "r²SCAN single point on the perfect supercell in our DFT code, 2 runs (64 to 216 atoms): 10 to 36 s each on 16 vCPUs (AMD EPYC, Intel Xeon Platinum 8488C).", "PBEsol single point on the perfect supercell in our DFT code (216 atoms): 21 s on 16 vCPUs (AMD EPYC).", "RPBE single point on the perfect supercell in our DFT code (216 atoms): 40 s on 16 vCPUs (Intel Xeon).", "r²SCAN stresses of the perfect crystal, for its volume, in our DFT code (4 atoms): 11 s on 8 vCPUs (AMD EPYC).", "LAK residual resistivity in our DFT code, in which at least one calculation stopped for want of memory: 484 s on 16 vCPUs (Intel Xeon).", "LAK residual resistivity in our DFT code (216 atoms): 30 s on one H100."]}